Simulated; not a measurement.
{"formula": "MgGaAlTe2Se2", "space_group": "C2", "property": "piezoelectric response", "method": {"name": "r²SCAN+rVV10, from the Berry phases and stresses of strained cells, the Born charges and the vibrations at Γ, at 0 K, with the response to a field in r²SCAN", "program": "dft", "known_error": "In our tests of r²SCAN on three crystals like wurtzite, d₃₃ was 2 to 20% from the measured one, and a soft crystal's coefficients, or those whose electrons' and atoms' parts largely cancel, can be much further off."}, "notes": ["The coefficients are the independent ones of one domain, in Voigt's notation, with x along a and y in the plane of a and b. e is for a held strain, and d for a free crystal. Both change sign in the inverted crystal.", "The values leave out spin–orbit coupling.", "The remaining notes are on the crystal's structure and ground state.", "The gap in r²SCAN+rVV10 is typically 20 to 30% too narrow, by our tests.", "With spin–orbit coupling a gap in r²SCAN+rVV10 is usually too narrow, so it needn't be nearer the real one than the gap without."], "caution": "Some of these results are doubtful; see the notes after them.", "values": {"largest_longitudinal_e_C_per_m2": 0.16, "largest_longitudinal_d_pC_per_N": 2.8, "largest_shear_d_pC_per_N": 6.5, "size_of_hydrostatic_d_pC_per_N": 0.2, "largest_longitudinal_g_mV_m_per_N": 36.3, "largest_thickness_coupling_k2_percent": 0.4, "largest_shear_thickness_coupling_k2_percent": 0.8, "largest_clamped_film_e31f_C_per_m2": 0.22, "largest_harvesting_figure_GPa": 0.59, "e_C_per_m2": {"e14": 0.01, "e16": 0.11, "e21": 0.19, "e22": -0.03, "e23": -0.12, "e25": 0.02, "e34": -0.08, "e36": 0.02}, "d_pC_per_N": {"d14": 0.2, "d16": 4.0, "d21": 3.8, "d22": -1.8, "d23": -2.3, "d25": 2.2, "d34": -2.8, "d36": 0.6}, "elastic_constants_GPa": {"C11": 74.3, "C12": 31.2, "C13": 14.6, "C22": 47.5, "C23": 30.0, "C33": 56.8, "C44": 29.7, "C55": 15.2, "C66": 27.9, "C15": -1.9, "C25": -0.5, "C35": 1.3, "C46": -0.2}}, "structure": {"cell": {"a": 8.348, "b": 11.104, "c": 5.912, "beta": 133.16}, "sites": [["Mg", "2a", 0, 0, 0], ["Ga", "2a", 0, 0.4888, 0], ["Al", "2b", 0, 0.7265, 0.5], ["Te", "4c", 0.2255, 0.3485, 0.4847], ["Se", "4c", 0.2275, 0.6212, 0.9876]], "relaxed_in": "r²SCAN+rVV10", "starting_structure": "a calculated one from the Open Quantum Materials Database"}, "ground_state": {"method": "r²SCAN+rVV10", "program": "dft", "energy_above_hull_meV_per_atom": 45, "magnetic_order": "none"}, "notes_on_the_results": {"notes": ["The longitudinal e is largest in size along (x, y, z) = (0.83, 0.56, 0.06), at +0.16 C/m². Of that, −0.50 comes from the electrons with the atoms held, and +0.66 from the atoms' shifts.", "A plate's most nearly longitudinal thickness vibration has a coupling k² of up to 0.4%, with the plate's normal along (x, y, z) = (0.82, 0.57, 0.09). Along it, the static permittivity with the cell held is 8.7, and the stiffness against stretching is 76 GPa. A shear thickness vibration's k² is up to 0.8%, with the normal along (x, y, z) = (0.47, 0.69, 0.55). Its motion is along (x, y, z) = (0.77, −0.01, −0.63), with an e of 0.13 C/m² in size and a stiffness at zero field of 26.6 GPa. The static permittivity along that normal is 8.9.", "In a film that its substrate holds in the plane, the transverse coefficient e₃₁,f, which is the charge on its faces for a stretch in the plane, is up to 0.22 C/m² in size, with the film's normal along b. With that normal, e₃₁,f is +0.22 C/m² for a stretch along (x, y, z) = (1.00, 0.00, 0.07), against −0.10 for one across that. Of the +0.22, −0.42 comes from the electrons with the atoms held, and +0.64 from the atoms' shifts, to which the vibration at 259 cm⁻¹ (68% Mg and 18% Se, by kinetic energy) gives +0.39. The harvesting figure e₃₁,f²/ε is up to 0.59 GPa, with the normal along b, where the film's relative permittivity is 9.0.", "In size, the largest longitudinal d is 2.8 pC/N, along (x, y, z) = (0.85, 0.52, 0.10). The largest voltage coefficient g of a plate with electrodes on its faces, which is d over the free crystal's permittivity, both along its normal, is 36.3 mV m/N, along (x, y, z) = (0.85, 0.52, 0.10). The largest shear coefficient of any cut is 6.5 pC/N in size, with the field along b, and the shear in the plane normal to the field. The hydrostatic coefficient, which is the polarisation that an equal pressure on all sides gives, is 0.2 pC/N in size. For a field along the polar axis, in whichever sense gives the larger result, the least of the three principal strain coefficients is −2.5 pC/N.", "The electrons' and the atoms' parts largely cancel, so e and the figures that follow from it are rough."]}, "run_times": {"this_property": ["r²SCAN+rVV10 finite-difference Γ-point phonons with their ground state (7 atoms, 75 k-points): 87 s on 16 vCPUs (Intel Xeon).", "r²SCAN DFPT permittivity and Born charges with their ground state (7 atoms, 75 k-points, further k-points of its own for the field's response): 53 s on 16 vCPUs (Intel Xeon).", "r²SCAN+rVV10 single point with Berry-phase polarisation, 9 runs (7 atoms, 5×5×5 k-mesh): 12 to 23 s each on 4 vCPUs (AMD EPYC), summing to 2.7 min.", "Together these used 48 vCPU-minutes."]}}